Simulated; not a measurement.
{"formula": "Zr6CuBi2", "space_group": "P-62m", "property": "relaxed structure and formation energy", "method": {"name": "r²SCAN", "program": "dft", "known_error": "On compounds other than oxides and halides in our tests, it missed measured formation enthalpies by 0.06 eV per atom and volumes by 1.6% on average."}, "notes": ["A learned potential took the relaxation's first steps, and DFT finished it. No distortion of lower symmetry was looked for, except any that an order of spins or orbitals brings, so the crystal may be unstable against one.", "The values with spin–orbit coupling rest on a further run, with no atom moved. All the others leave it out. In our tests on four compounds of Pb, formation energies lay 0.12 eV per atom below measured enthalpies on average without the coupling, and 0.03 below with it.", "The hull is built from a list of measured and predicted phases of these elements, in the same method. Most of those were relaxed by a learned potential and then loosely by DFT, which in a few left the potential's cell as it was.", "In our tests the cohesive energies of 22 transition metals missed by 0.4 eV per atom on average, and a compound carries its elements' errors in proportion.", "Without spin–orbit coupling, which lowers free atoms of Tl, Pb, Bi and Po, the cohesive energy is too high.", "The states at the Fermi level are averaged over about 0.1 eV.", "A label such as Zr1 counts that element's sites, in the structure's order.", "The formation energy is relative to ω-Zr (lower in r²SCAN than its usual form), fcc Cu and rhombohedral Bi.", "Our list of phases has no other structure of this formula, so none was compared."], "structure": {"cell": {"a": 7.821, "c": 3.814}, "sites": [["Zr", "3f", 0.3964, 0, 0], ["Zr", "3g", 0.7632, 0, 0.5], ["Cu", "1a", 0, 0, 0], ["Bi", "2d", "1/3", "2/3", 0.5]], "relaxed_in": "r²SCAN", "before_relaxation": {"source": "a calculated one from the Materials Project", "space_group": "P-62m", "cell": {"a": 7.834, "c": 3.808}, "sites": [["Zr", "3f", 0.3948, 0, 0], ["Zr", "3g", 0.7628, 0, 0.5], ["Cu", "1a", 0, 0, 0], ["Bi", "2d", "1/3", "2/3", 0.5]]}}, "values": {"formation_energy_eV_per_atom": -0.371, "energy_above_hull_meV_per_atom": 0, "cohesive_energy_eV_per_atom": 5.1, "band_gap_eV": 0.0, "states_at_fermi_level_per_eV_per_atom": 0.76, "unenhanced_sommerfeld_coefficient_mJ_per_K2_per_mol_of_atoms": 1.78, "density_g_per_cm3": 8.46, "volume_Å3_per_atom": 22.45, "magnetic_order": "none", "formation_energy_with_spin_orbit_eV_per_atom": -0.349, "band_gap_with_spin_orbit_eV": 0.0, "states_at_fermi_level_with_spin_orbit_per_eV_per_atom": 0.76, "dimensions_of_bonding": 3, "is_polar": false, "nearest_neighbours_Å": {"Zr–Cu": 2.66, "Zr–Bi": 3.06}, "neighbours": {"Zr1": "4 Bi at 3.06 Å, 1 Cu at 3.10 Å and 6 Zr (4 at 3.31 and 2 at 3.45 Å)", "Zr2": "2 Cu at 2.66 Å (92° apart), 2 Bi at 3.06 Å and 8 Zr (2 at 3.21, 4 at 3.31 and 2 at 3.45 Å)", "Cu": "9 Zr (6 at 2.66 and 3 at 3.10 Å)", "Bi": "9 Zr at 3.06 Å"}, "shortest_distances_of_other_pairs_Å": {"Cu–Cu": 3.81, "Bi–Bi": 3.81}, "lowest_mixture_of_other_formulas": [{"formula": "Zr5CuBi3", "space_group": "P6_3/mcm", "share_of_atoms": 0.667, "formation_energy_eV_per_atom": -0.481, "structure_is_from": "the Materials Project"}, {"formula": "Zr", "share_of_atoms": 0.222}, {"formula": "Zr2Cu", "space_group": "I4/mmm", "share_of_atoms": 0.111, "formation_energy_eV_per_atom": -0.128, "structure_is_from": "the Materials Project"}], "energy_above_that_mixture_meV_per_atom": -36}, "notes_on_the_results": {"notes": ["The relaxed crystal is itself among the listed phases, one from the Materials Project, and the Materials Project or the COD lists a sample in its space group.", "No lower state came from starting with parallel or opposed spins."]}, "run_times": {"relaxation_and_ground_state": ["r²SCAN single point, 14 runs (9 atoms): from 10 s (250 k-points, light settings) to 96 s (225 k-points, spin-polarised, light settings) on 4 vCPUs (AMD EPYC), summing to 11 min.", "r²SCAN single point, 4 runs (18 atoms, spin-polarised, light settings): from 26 s to 71 s (both of those: 5×5×5 k-mesh) on 16 vCPUs, summing to 3.4 min.", "r²SCAN relaxation (9 atoms, 250 k-points, 6 steps): 55 s on 4 vCPUs (AMD EPYC).", "r²SCAN single point with band energies (9 atoms, 250 k-points, bands at 128 k-points): 11 s on 16 vCPUs (AMD EPYC).", "r²SCAN single point with density of states (9 atoms, 128 k-points, 1,024-point k-mesh for the density of states): 20 s on 4 vCPUs (AMD EPYC).", "r²SCAN+SOC single point with density of states (9 atoms, 128 k-points, 1,024-point k-mesh for the density of states): 80 s on 16 vCPUs (AMD EPYC).", "Together these used 2.1 vCPU-hours."]}}